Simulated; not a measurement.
{"formula": "InN", "space_group": "P6_3mc", "property": "effective masses", "method": {"name": "HSE06 with spin–orbit coupling for the holes and without phonons, as the bare bands' conductivity masses, averaged over each edge's carriers at 300 K", "program": "dft"}, "caution": "Some of these results are doubtful; see the notes after them.", "values": {"electron_mass_mₑ": 0.074, "electron_mass_in_the_lightest_direction_mₑ": 0.071, "electron_mass_in_the_heaviest_direction_mₑ": 0.076, "electron_density_of_states_mass_mₑ": 0.068, "effective_density_of_conduction_states_at_300_K_per_cm3": 4.5e+17, "hole_mass_mₑ": 1.5, "hole_mass_in_the_lightest_direction_mₑ": 1.5, "hole_mass_in_the_heaviest_direction_mₑ": 1.6, "hole_density_of_states_mass_mₑ": 2.1, "effective_density_of_valence_states_at_300_K_per_cm3": 7.4e+19}, "measured": ["Measured: electron mass 0.07 m_e (wurtzite, band-edge, recommended value)."], "structure": {"cell": {"a": 3.548, "c": 5.722}, "sites": [["In", "2b", "1/3", "2/3", 0], ["N", "2b", "1/3", "2/3", 0.3794]], "relaxed_in": "r²SCAN", "starting_structure": "a measured one from the Crystallography Open Database"}, "ground_state": {"method": "r²SCAN", "program": "dft", "energy_above_hull_meV_per_atom": 0, "magnetic_order": "none"}, "notes_on_the_results": {"notes": ["Electrons at 300 K, from the DFT code's levels in HSE06, without spin–orbit coupling, which in r²SCAN hardly moves the levels near the edge. The sums are on a k-mesh of 582,624 points, which is filled where there are carriers. HSE06's levels were found at 55 distinct points, and give a gap of 0.67 eV. The electrons lie in one valley at Γ.", "Over all their valleys, the conductivity mass is 0.076 mₑ in the ab plane and 0.071 along c, with a harmonic mean of 0.074. The density-of-states mass is 0.068 mₑ, and so the complexity factor is 0.9, which is that mass over the conductivity mass's harmonic mean in all three directions, both unrounded, to the power 3/2. Among the calculated states within 0.1 eV of the edge, the next band lies at least 3.15 eV higher at the same wavevector.", "Holes at 300 K, from the DFT code's levels in HSE06, with spin–orbit coupling. The sums are on a k-mesh of 100,352 points, which is filled where there are carriers. HSE06's levels were found at 375 distinct points, and give a gap of 0.68 eV. The holes lie in one valley at Γ.", "Over all their valleys, the conductivity mass is 1.45 mₑ in the ab plane and 1.63 along c, with a harmonic mean of 1.51. The density-of-states mass is 2.05 mₑ, and so the complexity factor is 1.6, which is that mass over the conductivity mass's harmonic mean in all three directions, both unrounded, to the power 3/2. Somewhere among the calculated states within 0.1 eV of the edge, the band meets the next.", "The remaining notes are on the crystal's structure and ground state.", "In r²SCAN, a gap as narrow as this crystal's is often half the real one, or less."], "on_the_method": {"known_error": "We have no test on so narrow a gap, and in our tests on 15 crystals without moments and with gaps over 1 eV, HSE06's electron masses were typically 10% from the measured ones, while holes' are less sure."}}, "run_times": {"this_property": ["HSE06 single point (4 atoms, 320 k-points): 9 s on 16 vCPUs (Intel Xeon).", "HSE06 single point with band energies, 13 runs (4 atoms, 320 k-points): from 11 s (bands at 1 k-point) to 2.2 min (bands at 10 k-points) on 16 vCPUs (Intel Xeon), summing to 6.9 min.", "r²SCAN single point with band energies, 2 runs (4 atoms, 144 k-points, bands at 55 k-points): 5 s each on 4 vCPUs (Intel Xeon).", "r²SCAN+SOC single point with band energies, 2 runs (4 atoms, 144 k-points, bands at 55 k-points): 13 to 19 s each on 4 vCPUs (Intel Xeon).", "HSE06+SOC single point with band energies, 14 runs (4 atoms, 144 k-points): from 37 s (bands at 2 k-points) to 9.8 min (bands at 42 k-points) on 16 vCPUs (Intel Xeon), summing to 69 min.", "Together these used 20 vCPU-hours."]}}